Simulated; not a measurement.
{"formula": "MgGa2TeS6", "space_group": "C2/c", "property": "Bader charges", "method": {"name": "r²SCAN, with Bader's analysis of the density", "program": "our DFT code", "known_error": "In our tests on over 100 crystals, our DFT code's and VASP's mean charges of an element differed by 0.01 e in the median, and by about 0.3 e at most, in perchlorates, where our DFT code's match a calculation with all the electrons."}, "notes": ["Sites are numbered by element in the order of the structure's list, and are given only where an element's atoms differ by 0.05 e or more.", "A Bader charge is not an oxidation state: in a salt it's usually smaller, and in an alloy it also counts how the atoms share the space.", "Our own script averages the atoms' charges, and gives any maximum of the density on a bond between two like atoms of a non-metal or metalloid to those atoms.", "The values leave out spin–orbit coupling.", "The remaining notes are on the crystal's structure and ground state.", "The gap in r²SCAN is typically 20 to 30% too narrow, by our tests."], "structure": {"cell": {"a": 12.417, "b": 10.744, "c": 6.735, "beta": 104.37}, "sites": [["Mg", "4e", 0, 0.0982, 0.25], ["Ga", "8f", 0.196, 0.4077, 0.2444], ["Te", "4e", 0, 0.7362, 0.25], ["S", "8f", 0.1072, 0.0937, 0.6362], ["S", "8f", 0.1368, 0.2206, 0.1112], ["S", "8f", 0.1366, 0.4304, 0.534]], "relaxed_in": "r²SCAN", "starting_structure": "a calculated one from the Alexandria database"}, "values": {"mean_charges_e": {"Mg": 1.7, "Ga": 1.34, "Te": 1.33, "S": -0.95}, "charges_of_unlike_sites_e": {"S1": -0.98, "S2": -0.97, "S3": -0.91}, "mean_basin_volumes_Å3": {"Mg": 5.8, "Ga": 12.4, "Te": 21.3, "S": 27.6}}, "ground_state": {"method": "r²SCAN", "program": "our DFT code", "energy_above_hull_meV_per_atom": 72, "magnetic_order": "none"}, "run_times": {"this_property": ["Our DFT code, r²SCAN single point with Bader charges (20 atoms, 105 k-points): 9 s on 16 vCPUs (AMD EPYC)."]}}